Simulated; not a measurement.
{"formula": "MoGaAl", "space_group": "P1", "property": "Bader charges", "method": {"name": "r²SCAN, with Bader's analysis of the density", "program": "our DFT code", "known_error": "In our tests on over 100 crystals, our DFT code's and VASP's mean charges of an element differed by 0.01 e in the median, and by about 0.3 e at most, in perchlorates, where our DFT code's match a calculation with all the electrons."}, "notes": ["Sites are numbered by element in the order of the structure's list, and are given only where an element's atoms differ by 0.05 e or more.", "A Bader charge is not an oxidation state: in a salt it's usually smaller, and in an alloy it also counts how the atoms share the space.", "Our own script averages the atoms' charges, and gives any maximum of the density on a bond between two like atoms of a non-metal or metalloid to those atoms.", "Electrons between the atoms, as in an electride, count as an atom's unless the density has a maximum there."], "structure": {"cell": {"a": 4.773, "b": 4.885, "c": 4.977, "alpha": 107.53, "beta": 98.69, "gamma": 118.75}, "sites": [["Mo", "1a", 0, 0, 0], ["Mo", "1a", 0.2142, 0.7922, 0.561], ["Ga", "1a", 0.3413, 0.6755, 0.0378], ["Ga", "1a", 0.518, 0.4226, 0.5185], ["Al", "1a", 0.695, 0.3683, 0.0372], ["Al", "1a", 0.8701, 0.1181, 0.5225]], "relaxed_in": "r²SCAN", "starting_structure": "a calculated one from the Alexandria database"}, "values": {"mean_charges_e": {"Mo": -0.75, "Ga": -0.5, "Al": 1.25}, "charges_of_unlike_sites_e": {"Mo1": -0.69, "Mo2": -0.8, "Ga1": -0.54, "Ga2": -0.47}, "mean_basin_volumes_Å3": {"Mo": 20.2, "Ga": 16.2, "Al": 9.0}}, "ground_state": {"method": "r²SCAN", "program": "our DFT code", "energy_above_hull_meV_per_atom": 91, "magnetic_order": "none"}, "run_times": {"this_property": ["Our DFT code, r²SCAN single point with Bader charges (6 atoms, 1,100 k-points): 19 s on 16 vCPUs (AMD EPYC)."]}}